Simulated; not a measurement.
{"material": "amorphous HfMgO₃ on monolayer MoTe₂", "family": "amorphous insulators on monolayer channels", "design": {"channel": "MoTe2", "host": "Hf", "guest": "Mg", "share": 0.5, "nitrogen": 0}, "what": "one periodic stack of amorphous HfMgO₃ and monolayer MoTe₂, with two interfaces", "formula": "Hf30Mg30Mo12H8O94Te24", "method": "A stack is periodic, with one perfect trigonal prismatic sheet of 12 formula units between the two faces of a film of the insulator. The film was melted and quenched alone by the learned potential PET-MAD, with every mass set to 25 u, and four hydrogens on each face, which extra anions balance (two H₂O in an oxide). Restraints kept it within 21 Å, the anions apart, and each hydrogen on an anion near its face. That potential, with D3's dispersion, laid the sheet on the film and set the stack's height. Then r²SCAN+rVV10 relaxed its atoms for up to about eight steps at Γ, and r²SCAN at one other k-point lined up the sheet and the film's middle by the potentials at their atoms. The insulator's edges are medians over 6 cells of the glass alone, which PET-MAD quenched and r²SCAN relaxed. They are from PBE0 with 1/ε∞ of exact exchange, in one snapshot of PET-MAD's zero-point and 300 K vibrations. The sheet is cut from the 2H crystal, as r²SCAN+rVV10 relaxes that. Its edges are the free sheet's in HSE06, each moved as spin–orbit coupling moves r²SCAN's. The code is our DFT code, but for the crystal, the spin–orbit shifts and the glass's ε∞, which are VASP's.", "check_against_measurements": {"summary": "This method failed its check, against 20 barriers for holes by photoemission on MoS₂ and WS₂ of one or more layers. A change of insulator was 1.31 eV off (root mean square), where 0.5 was allowed and predicting no change gives 1.28. The values were 1.0 eV off, and the worst, one each of TiO₂ and ZnO, 2.5 eV. Three changes of channel on silica were 0.95 eV off, against 0.57. Six conduction edges by internal photoemission were from 0.4 eV too low to 1.4 eV too high. These figures are from before hydrogen was tethered to the anions in the melt. The channel's gap, which the barrier for electrons subtracts, is unchecked, as are the density, the permittivity and the bonds.", "properties": {}}, "caveats": ["The barriers rest on the dipoles of the film's faces, which the potential and the assumed amount of hydrogen set, and the standard errors leave that out. The potential feels no long-range field, and nothing keeps a film unpolarised. So a stack's barriers are for the film's middle, between faces whose own can differ by 2 eV. An insulator that is grown on a sheet may meet it quite differently, and its screening of the sheet's gap isn't included.", "A stack has a gap if r²SCAN gives it over 0.3 eV at its one k-point. The others are averaged in, and the mean is unsound if they are the majority.", "By our own rule, a cell is partly crystallised if its cations' strongest Bragg peak is over half a perfect crystal's. Glassy ones have 0.15 to 0.4 of it, and some lie between.", "The hybrid's gaps of these glasses can miss those of real films by about 2 eV either way. Silica's is 9.9 eV against a measured 8.9 (Afanas'ev and Stesmans, 2000).", "The quick quench leaves defects in some films, such as molecules of water, or silicon with under four anions."], "this_stack": {"electron_barrier_ev": 2.443, "hole_barrier_ev": 2.349, "r2scan_gap_at_one_k_point_ev": 1.516}, "mean_of_all_stacks": {"electron_barrier_ev": 2.432, "hole_barrier_ev": 2.361, "percent_with_a_gap": 100.0}, "partly_crystallised": false, "strongest_bragg_peak_of_the_cations": 0.196, "closest_pair_across_without_hydrogen": {"atoms": "Te–O", "angstrom": 3.12}, "hydrogens_on_no_anion": 0, "oxygens_with_two_or_more_hydrogens": 0, "quench_ps": 13.8, "structure_from_learned_potential": {"lattice_angstrom": [[12.271, 0.0, 0.0], [-6.135, 10.627, 0.0], [0.0, 0.0, 24.935]], "sites_fractional": [["Mo", 0.1652, 0.6532, 0.076], ["Te", 0.8317, 0.3202, 0.0058], ["Te", 0.8325, 0.3213, 0.15], ["Mo", 0.3316, 0.9851, 0.0762], ["Te", 0.9977, 0.6511, 0.0039], ["Te", 0.0004, 0.6552, 0.1488], ["Mo", 0.1643, 0.1546, 0.0763], ["Te", 0.8316, 0.8193, 0.005], ["Te", 0.8325, 0.8198, 0.1481], ["Mo", 0.3301, 0.4859, 0.0787], ["Te", 0.9989, 0.1552, 0.0041], ["Te", 0.9987, 0.1539, 0.1493], ["Mo", 0.4997, 0.82, 0.0757], ["Te", 0.1652, 0.4853, 0.0052], ["Te", 0.164, 0.4878, 0.1497], ["Mo", 0.4997, 0.3202, 0.0787], ["Te", 0.166, 0.9869, 0.0036], ["Te", 0.1632, 0.9876, 0.1457], ["Mo", 0.6645, 0.6521, 0.0769], ["Te", 0.3341, 0.3218, 0.0071], ["Te", 0.3308, 0.3188, 0.1499], ["Mo", 0.8339, 0.988, 0.0766], ["Te", 0.4939, 0.6487, 0.0062], ["Te", 0.4993, 0.6546, 0.1489], ["Mo", 0.6665, 0.1539, 0.0783], ["Te", 0.3319, 0.8191, 0.0033], ["Te", 0.3342, 0.8182, 0.1468], ["Mo", 0.8324, 0.4875, 0.0776], ["Te", 0.5001, 0.1536, 0.0068], ["Te", 0.4968, 0.1502, 0.1499], ["Mo", 0.9985, 0.8187, 0.0756], ["Te", 0.6646, 0.4848, 0.0053], ["Te", 0.6663, 0.488, 0.1499], ["Mo", 0.9983, 0.3202, 0.0775], ["Te", 0.6669, 0.9885, 0.005], ["Te", 0.666, 0.9853, 0.1486], ["Mg", 0.133, 0.7587, 0.296], ["O", 0.5448, 0.747, 0.553], ["Mg", 0.6795, 0.0457, 0.7123], ["O", 0.982, 0.9617, 0.8537], ["Mg", 0.2878, 0.5319, 0.6814], ["O", 0.5443, 0.0377, 0.3356], ["Hf", 0.7754, 0.3326, 0.6501], ["O", 0.6105, 0.1832, 0.4398], ["O", 0.3888, 0.6953, 0.8517], ["O", 0.203, 0.9878, 0.5947], ["O", 0.2885, 0.8057, 0.3421], ["Hf", 0.9249, 0.6853, 0.6093], ["O", 0.8763, 0.5919, 0.7531], ["O", 0.8064, 0.0082, 0.5053], ["Mg", 0.0576, 0.8487, 0.8546], ["O", 0.9238, 0.8395, 0.6448], ["Hf", 0.2348, 0.9888, 0.7733], ["O", 0.0181, 0.3077, 0.5893], ["O", 0.0253, 0.6926, 0.4231], ["Mg", 0.3788, 0.974, 0.2993], ["O", 0.5654, 0.9176, 0.4544], ["Mg", 0.9068, 0.568, 0.3649], ["Mg", 0.1976, 0.8346, 0.4024], ["Hf", 0.4921, 0.1514, 0.7041], ["O", 0.1358, 0.9566, 0.4351], ["O", 0.0518, 0.0848, 0.5211], ["Mg", 0.4808, 0.1541, 0.3812], ["O", 0.5387, 0.4853, 0.5883], ["O", 0.831, 0.1376, 0.4165], ["O", 0.2525, 0.495, 0.572], ["O", 0.104, 0.0873, 0.2905], ["O", 0.8393, 0.853, 0.7478], ["O", 0.2192, 0.8297, 0.4926], ["Hf", 0.692, 0.0972, 0.4696], ["O", 0.5206, 0.2057, 0.8713], ["O", 0.6381, 0.7606, 0.9022], ["O", 0.3044, 0.2823, 0.8707], ["O", 0.0489, 0.5254, 0.5084], ["Hf", 0.2493, 0.261, 0.7014], ["Mg", 0.1472, 0.1313, 0.8433], ["O", 0.1181, 0.5904, 0.7721], ["Mg", 0.9435, 0.7785, 0.7259], ["O", 0.3759, 0.436, 0.6664], ["Hf", 0.2448, 0.7194, 0.8235], ["Mg", 0.9679, 0.8147, 0.4004], ["Mg", 0.3257, 0.188, 0.5878], ["Hf", 0.3867, 0.5245, 0.8136], ["O", 0.857, 0.5833, 0.5357], ["O", 0.1657, 0.1104, 0.7537], ["Hf", 0.5518, 0.4485, 0.6662], ["Mg", 0.9752, 0.2172, 0.6703], ["O", 0.914, 0.3968, 0.8233], ["O", 0.9265, 0.4939, 0.628], ["O", 0.0926, 0.161, 0.3857], ["O", 0.6405, 0.3401, 0.6947], ["O", 0.6431, 0.0336, 0.5576], ["O", 0.8047, 0.1886, 0.641], ["O", 0.3802, 0.6096, 0.7473], ["Mg", 0.6455, 0.8337, 0.4918], ["O", 0.3774, 0.6843, 0.3905], ["O", 0.3335, 0.1617, 0.4277], ["Hf", 0.4669, 0.314, 0.8266], ["Hf", 0.3025, 0.0151, 0.4804], ["O", 0.0541, 0.7371, 0.6747], ["Mg", 0.4351, 0.5713, 0.5849], ["O", 0.8556, 0.4233, 0.4166], ["O", 0.1052, 0.6957, 0.5831], ["O", 0.8942, 0.372, 0.7185], ["O", 0.5478, 0.3508, 0.3867], ["O", 0.6666, 0.3068, 0.5834], ["O", 0.4486, 0.6871, 0.6501], ["Hf", 0.7112, 0.77, 0.3739], ["Mg", 0.0, 0.3981, 0.322], ["O", 0.0233, 0.1977, 0.8185], ["Mg", 0.1654, 0.2994, 0.5424], ["O", 0.7467, 0.5543, 0.6321], ["O", 0.4183, 0.1597, 0.7771], ["O", 0.0985, 0.873, 0.3408], ["O", 0.0764, 0.8324, 0.7767], ["O", 0.5879, 0.6905, 0.7998], ["O", 0.5503, 0.978, 0.8734], ["O", 0.8342, 0.6889, 0.8495], ["Mg", 0.8373, 0.9301, 0.6768], ["O", 0.6613, 0.8892, 0.6658], ["Hf", 0.0444, 0.6969, 0.5032], ["Mg", 0.9522, 0.5797, 0.8262], ["O", 0.8897, 0.2167, 0.3083], ["O", 0.3804, 0.971, 0.4207], ["Hf", 0.967, 0.3796, 0.4573], ["Hf", 0.8476, 0.1377, 0.5694], ["O", 0.1281, 0.3322, 0.716], ["Hf", 0.5749, 0.8369, 0.8394], ["O", 0.3436, 0.1001, 0.3261], ["Hf", 0.0371, 0.9899, 0.5873], ["Hf", 0.0103, 0.5641, 0.7079], ["O", 0.9156, 0.0499, 0.6171], ["Mg", 0.7557, 0.334, 0.7767], ["O", 0.0537, 0.5822, 0.3185], ["O", 0.8318, 0.2509, 0.5126], ["O", 0.2501, 0.8811, 0.2454], ["O", 0.651, 0.4123, 0.8002], ["O", 0.3121, 0.9821, 0.6953], ["O", 0.5305, 0.4987, 0.8495], ["O", 0.7632, 0.9535, 0.8429], ["O", 0.2187, 0.0169, 0.8495], ["Mg", 0.2088, 0.6151, 0.3615], ["Mg", 0.548, 0.1175, 0.5786], ["O", 0.1052, 0.7092, 0.8659], ["Mg", 0.4612, 0.5917, 0.3996], ["Mg", 0.7331, 0.0838, 0.3403], ["O", 0.3787, 0.8671, 0.6026], ["Mg", 0.0282, 0.185, 0.3125], ["O", 0.1574, 0.3723, 0.3134], ["O", 0.9881, 0.8174, 0.5471], ["O", 0.6192, 0.7087, 0.44], ["O", 0.3731, 0.3682, 0.7707], ["Hf", 0.1003, 0.505, 0.5867], ["O", 0.6028, 0.4209, 0.4852], ["Hf", 0.2288, 0.8608, 0.6313], ["O", 0.5741, 0.6138, 0.3397], ["Mg", 0.6825, 0.3623, 0.4316], ["O", 0.5647, 0.0807, 0.655], ["O", 0.3375, 0.8951, 0.8005], ["Hf", 0.4215, 0.3338, 0.4574], ["O", 0.4123, 0.2468, 0.6639], ["O", 0.6226, 0.5967, 0.717], ["O", 0.3491, 0.4244, 0.4225], ["Mg", 0.6455, 0.5047, 0.3427], ["Hf", 0.1863, 0.0591, 0.3618], ["O", 0.8638, 0.0851, 0.7251], ["O", 0.8118, 0.6723, 0.3697], ["Hf", 0.6804, 0.4648, 0.5557], ["O", 0.5739, 0.8815, 0.7617], ["Mg", 0.1741, 0.3463, 0.4027], ["Hf", 0.0466, 0.361, 0.7924], ["O", 0.883, 0.9154, 0.4099], ["O", 0.205, 0.4577, 0.8302], ["Hf", 0.4749, 0.8723, 0.3839], ["O", 0.1533, 0.5645, 0.6632], ["O", 0.7687, 0.4673, 0.311], ["O", 0.0647, 0.2812, 0.4723], ["Hf", 0.535, 0.8578, 0.6057], ["O", 0.4149, 0.1212, 0.5399], ["Hf", 0.6958, 0.594, 0.7976], ["O", 0.1674, 0.1723, 0.6302], ["O", 0.3216, 0.2926, 0.5264], ["O", 0.647, 0.8927, 0.3528], ["O", 0.0912, 0.448, 0.3961], ["Hf", 0.9599, 0.0818, 0.4501], ["Mg", 0.497, 0.0646, 0.8215], ["Hf", 0.9013, 0.0152, 0.7924], ["Hf", 0.5584, 0.7315, 0.7194], ["O", 0.6258, 0.1496, 0.7595], ["Mg", 0.816, 0.8331, 0.8809], ["H", 0.113, 0.0523, 0.2576], ["H", 0.2245, 0.9333, 0.2269], ["H", 0.2216, 0.3962, 0.2866], ["H", 0.7439, 0.3846, 0.2982], ["H", 0.5294, 0.2019, 0.9095], ["H", 0.3116, 0.2927, 0.9092], ["H", 0.6184, 0.0333, 0.8967], ["H", 0.5919, 0.6701, 0.9045]]}, "structure_after_r2scan": {"lattice_angstrom": [[12.271, 0.0, 0.0], [-6.135, 10.627, 0.0], [0.0, 0.0, 24.935]], "sites_fractional": [["Mo", 0.119, 0.5821, 0.0726], ["Te", 0.786, 0.2492, 0.0012], ["Te", 0.7868, 0.2505, 0.1459], ["Mo", 0.2851, 0.9139, 0.0733], ["Te", 0.9517, 0.5806, 0.0001], ["Te", 0.9537, 0.5824, 0.1458], ["Mo", 0.116, 0.0817, 0.0724], ["Te", 0.7881, 0.7493, 0.0024], ["Te", 0.7856, 0.7474, 0.1453], ["Mo", 0.2853, 0.4166, 0.0735], ["Te", 0.951, 0.0825, 0.0], ["Te", 0.953, 0.0829, 0.1461], ["Mo", 0.4525, 0.7479, 0.0727], ["Te", 0.119, 0.4157, 0.0006], ["Te", 0.1189, 0.4168, 0.1456], ["Mo", 0.4541, 0.2497, 0.0738], ["Te", 0.1183, 0.9141, 0.0003], ["Te", 0.1169, 0.9162, 0.1435], ["Mo", 0.6172, 0.5809, 0.0729], ["Te", 0.2864, 0.2487, 0.0029], ["Te", 0.2843, 0.2479, 0.1452], ["Mo", 0.7874, 0.9169, 0.0737], ["Te", 0.4507, 0.5811, 0.0006], ["Te", 0.452, 0.5826, 0.1456], ["Mo", 0.6201, 0.0833, 0.0742], ["Te", 0.286, 0.7484, 0.0001], ["Te", 0.2865, 0.7477, 0.1453], ["Mo", 0.7859, 0.4165, 0.0733], ["Te", 0.4523, 0.0813, 0.0029], ["Te", 0.4522, 0.0816, 0.1456], ["Mo", 0.9528, 0.7467, 0.0731], ["Te", 0.6189, 0.4148, 0.0006], ["Te", 0.6196, 0.4165, 0.1459], ["Mo", 0.953, 0.2487, 0.0734], ["Te", 0.6201, 0.9172, 0.0025], ["Te", 0.6188, 0.9148, 0.1457], ["Mg", 0.1473, 0.7755, 0.296], ["O", 0.5601, 0.7683, 0.5546], ["Mg", 0.6842, 0.0559, 0.7147], ["O", 0.9922, 0.9777, 0.8548], ["Mg", 0.3022, 0.5499, 0.6816], ["O", 0.5558, 0.0541, 0.3361], ["Hf", 0.7878, 0.3607, 0.6496], ["O", 0.6226, 0.1994, 0.44], ["O", 0.3984, 0.7112, 0.8532], ["O", 0.2132, 0.0009, 0.5954], ["O", 0.301, 0.822, 0.342], ["Hf", 0.9358, 0.7, 0.6104], ["O", 0.8865, 0.6039, 0.7523], ["O", 0.8211, 0.0302, 0.5057], ["Mg", 0.078, 0.8738, 0.8582], ["O", 0.9335, 0.854, 0.6461], ["Hf", 0.2438, 0.0062, 0.7738], ["O", 0.027, 0.329, 0.5941], ["O", 0.0352, 0.7078, 0.4234], ["Mg", 0.3914, 0.9887, 0.2992], ["O", 0.5807, 0.9375, 0.455], ["Mg", 0.9192, 0.585, 0.3648], ["Mg", 0.2081, 0.8493, 0.4031], ["Hf", 0.5011, 0.1615, 0.7047], ["O", 0.1469, 0.9717, 0.4344], ["O", 0.0664, 0.0965, 0.5204], ["Mg", 0.4922, 0.1691, 0.3814], ["O", 0.5532, 0.5069, 0.5903], ["O", 0.8479, 0.1634, 0.4184], ["O", 0.2652, 0.5106, 0.5734], ["O", 0.1103, 0.0995, 0.2907], ["O", 0.8504, 0.872, 0.7485], ["O", 0.2274, 0.8437, 0.4926], ["Hf", 0.7059, 0.1165, 0.4714], ["O", 0.5078, 0.2119, 0.8778], ["O", 0.644, 0.7655, 0.9026], ["O", 0.3125, 0.3091, 0.8691], ["O", 0.0587, 0.5394, 0.509], ["Hf", 0.2539, 0.2757, 0.7008], ["Mg", 0.1569, 0.1525, 0.8422], ["O", 0.1332, 0.6108, 0.7731], ["Mg", 0.9535, 0.7941, 0.7275], ["O", 0.3858, 0.4482, 0.6679], ["Hf", 0.2549, 0.7361, 0.8258], ["Mg", 0.9796, 0.8317, 0.4006], ["Mg", 0.3371, 0.2006, 0.5883], ["Hf", 0.3931, 0.5348, 0.8149], ["O", 0.8656, 0.5974, 0.5371], ["O", 0.1731, 0.1265, 0.7542], ["Hf", 0.5601, 0.4601, 0.6674], ["Mg", 0.9724, 0.257, 0.6782], ["O", 0.9241, 0.4184, 0.8229], ["O", 0.944, 0.5169, 0.6296], ["O", 0.1072, 0.1798, 0.3868], ["O", 0.6532, 0.3526, 0.6979], ["O", 0.6548, 0.0495, 0.5589], ["O", 0.8061, 0.2092, 0.6411], ["O", 0.3928, 0.6216, 0.7485], ["Mg", 0.6603, 0.8538, 0.4931], ["O", 0.3898, 0.7024, 0.3922], ["O", 0.3451, 0.1761, 0.428], ["Hf", 0.4743, 0.3266, 0.8273], ["Hf", 0.3129, 0.029, 0.4808], ["O", 0.0669, 0.7547, 0.6763], ["Mg", 0.4497, 0.5927, 0.5844], ["O", 0.8675, 0.4393, 0.4164], ["O", 0.1144, 0.7119, 0.5834], ["O", 0.9169, 0.3856, 0.7175], ["O", 0.5588, 0.3668, 0.3865], ["O", 0.6735, 0.3217, 0.585], ["O", 0.4626, 0.7018, 0.6514], ["Hf", 0.7241, 0.7881, 0.3747], ["Mg", 0.0134, 0.4144, 0.3231], ["O", 0.0306, 0.2157, 0.8196], ["Mg", 0.1808, 0.3168, 0.5452], ["O", 0.7582, 0.5588, 0.6344], ["O", 0.4287, 0.1745, 0.7769], ["O", 0.1094, 0.8879, 0.3402], ["O", 0.0855, 0.8483, 0.7798], ["O", 0.6004, 0.7057, 0.801], ["O", 0.5664, 0.9981, 0.8727], ["O", 0.8425, 0.6985, 0.8487], ["Mg", 0.8509, 0.9516, 0.6774], ["O", 0.673, 0.9049, 0.6679], ["Hf", 0.053, 0.7096, 0.5035], ["Mg", 0.9595, 0.6035, 0.8276], ["O", 0.903, 0.2332, 0.3091], ["O", 0.3923, 0.985, 0.4217], ["Hf", 0.9761, 0.3925, 0.4575], ["Hf", 0.8589, 0.1579, 0.5724], ["O", 0.1387, 0.3501, 0.7182], ["Hf", 0.5836, 0.8497, 0.8408], ["O", 0.3535, 0.1129, 0.3264], ["Hf", 0.047, 0.0041, 0.5875], ["Hf", 0.027, 0.5839, 0.709], ["O", 0.924, 0.0634, 0.6155], ["Mg", 0.7666, 0.3515, 0.7752], ["O", 0.0669, 0.5984, 0.3186], ["O", 0.8434, 0.2703, 0.5146], ["O", 0.2641, 0.8983, 0.2434], ["O", 0.658, 0.4217, 0.803], ["O", 0.319, 0.9947, 0.6971], ["O", 0.54, 0.5128, 0.8505], ["O", 0.7722, 0.9661, 0.8445], ["O", 0.2345, 0.043, 0.8501], ["Mg", 0.2215, 0.6312, 0.3623], ["Mg", 0.5597, 0.1324, 0.5807], ["O", 0.1165, 0.7279, 0.8687], ["Mg", 0.4745, 0.6103, 0.4008], ["Mg", 0.7469, 0.103, 0.3421], ["O", 0.3837, 0.8723, 0.6036], ["Mg", 0.0423, 0.2029, 0.3141], ["O", 0.1709, 0.3896, 0.3137], ["O", 0.9968, 0.8306, 0.5479], ["O", 0.6334, 0.7276, 0.4411], ["O", 0.383, 0.381, 0.7709], ["Hf", 0.1146, 0.5245, 0.5875], ["O", 0.6127, 0.4343, 0.4858], ["Hf", 0.2386, 0.8746, 0.6323], ["O", 0.5861, 0.6328, 0.3401], ["Mg", 0.6938, 0.3782, 0.4313], ["O", 0.5636, 0.0786, 0.6566], ["O", 0.3464, 0.9119, 0.8035], ["Hf", 0.433, 0.348, 0.4573], ["O", 0.426, 0.2601, 0.6638], ["O", 0.6338, 0.6084, 0.7185], ["O", 0.3633, 0.4423, 0.424], ["Mg", 0.6567, 0.5224, 0.343], ["Hf", 0.1967, 0.0741, 0.3618], ["O", 0.8713, 0.1045, 0.7269], ["O", 0.8234, 0.6897, 0.3701], ["Hf", 0.6889, 0.4803, 0.5561], ["O", 0.5794, 0.8919, 0.7632], ["Mg", 0.1878, 0.3637, 0.4054], ["Hf", 0.0555, 0.3801, 0.7935], ["O", 0.8961, 0.9348, 0.4097], ["O", 0.213, 0.4749, 0.8316], ["Hf", 0.4882, 0.8904, 0.3852], ["O", 0.1702, 0.587, 0.6639], ["O", 0.7806, 0.4869, 0.3105], ["O", 0.0778, 0.2979, 0.4752], ["Hf", 0.5458, 0.8754, 0.608], ["O", 0.4259, 0.1326, 0.5407], ["Hf", 0.7009, 0.6034, 0.7984], ["O", 0.1805, 0.188, 0.6291], ["O", 0.3359, 0.3081, 0.527], ["O", 0.6602, 0.911, 0.3539], ["O", 0.1034, 0.4634, 0.3971], ["Hf", 0.9735, 0.0994, 0.4517], ["Mg", 0.5059, 0.0824, 0.8231], ["Hf", 0.91, 0.0323, 0.7937], ["Hf", 0.5715, 0.7459, 0.7206], ["O", 0.6349, 0.1632, 0.761], ["Mg", 0.8237, 0.8429, 0.8794], ["H", 0.1083, 0.056, 0.2585], ["H", 0.2387, 0.9567, 0.2319], ["H", 0.2365, 0.4138, 0.2875], ["H", 0.7571, 0.4054, 0.2964], ["H", 0.4458, 0.1609, 0.9045], ["H", 0.3173, 0.312, 0.9079], ["H", 0.6388, 0.0578, 0.8929], ["H", 0.6016, 0.6744, 0.8975]]}, "definitions": "The barrier for holes is the channel's valence edge less the insulator's, and that for electrons is the insulator's conduction edge less the channel's. By our own rule, the glass's valence edge passes over one filled level for every 20 anions, which in oxides usually puts it 0.2 to 0.7 eV under the highest, and with nitrogen can put it further. Its conduction edge passes over up to as many empty levels that are spread over fewer than ten atoms.", "run_times": ["r²SCAN and HSE06 on the channel in our DFT code, 2 runs (3 to 12 atoms): 17 to 235 s each on 16 vCPUs (AMD EPYC, Intel Xeon).", "melt, quench and vibrations of the glass with PET-MAD, 6 runs (110 atoms): 1,648 to 2,528 s each on 4 vCPUs (AMD EPYC).", "r²SCAN relaxation of the glass in our DFT code, 6 runs (110 atoms): 123 to 495 s each on 16 vCPUs (AMD EPYC, Intel Xeon).", "levels of the glass in our DFT code, once with HSE06 and twice with dielectric-dependent PBE0, 6 runs (110 atoms): 381 to 506 s each on 16 vCPUs (AMD EPYC).", "melt and quench of the film with PET-MAD, 16 runs (162 atoms): 2,779 to 4,248 s each on 4 vCPUs (AMD EPYC).", "relaxation of the sheet on the film with PET-MAD and D3, 16 runs (198 atoms): 366 to 785 s each on 4 vCPUs (AMD EPYC, Intel Xeon).", "r²SCAN+rVV10 relaxation of the stack in our DFT code, 15 runs (198 atoms): 132 to 308 s each on 16 vCPUs (AMD EPYC, Intel Xeon).", "r²SCAN+rVV10 relaxation of the stack in our DFT code, with no result as it stopped with an error, 2 runs: 454 to 759 s each on 16 vCPUs (AMD EPYC, Intel Xeon)."]}